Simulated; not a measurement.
{"formula": "Bi4CdSe7", "space_group": "P-3m1", "property": "refractive index and optical absorption", "method": {"name": "r²SCAN with spin–orbit coupling, by independent particles, with the shift that would give HSE06's gap without the coupling, and without excitons, local fields or phonons", "program": "dft"}, "notes": ["Optical spectrum by independent particles, in the DFT code with r²SCAN and spin–orbit coupling, on the structure that r²SCAN+rVV10 relaxed, without excitons, local fields or phonons. Each transition is smeared by 0.1 eV, which limits how well an onset is placed.", "The remaining notes are on the crystal's structure and ground state.", "The ground state's two gaps alone don't show whether spin–orbit coupling has inverted the bands.", "Without spin–orbit coupling, the gap in r²SCAN+rVV10 of a compound of Pb, Bi or Po can be far wider than the real one, as it is in PbTe and Bi₂Te₃.", "With spin–orbit coupling a gap in r²SCAN+rVV10 is usually too narrow, unless the bands are inverted, so it needn't be nearer the real one than the gap without."], "caution": "Some of these results are doubtful; see the notes after them.", "structure": {"cell": {"a": 4.131, "c": 22.703}, "sites": [["Bi", "2d", "1/3", "2/3", 0.1541], ["Bi", "2d", "1/3", "2/3", 0.4146], ["Cd", "1a", 0, 0, 0], ["Se", "1b", 0, 0, 0.5], ["Se", "2c", 0, 0, 0.2221], ["Se", "2d", "1/3", "2/3", 0.6541], ["Se", "2d", "1/3", "2/3", 0.9324]], "relaxed_in": "r²SCAN+rVV10", "starting_structure": "a calculated one, made by putting other elements into a structure from the Materials Project or the Crystallography Open Database and relaxing it with the learned potential PET-OMat"}, "values": {"refractive_index_at_589_nm": null, "onset_of_direct_absorption_at_1_per_μm_eV": null}, "ground_state": {"method": "r²SCAN+rVV10", "program": "dft", "energy_above_hull_meV_per_atom": 3, "magnetic_order": "none"}, "notes_on_the_results": {"notes": ["Since the unshifted direct gap with the coupling is so narrow, none of the figures in these notes is given as a value.", "Every transition is moved up by 0.18 eV, which without the coupling would make the least direct gap 0.89 eV, as in HSE06. The coupling narrows r²SCAN's least direct gap by 0.59 eV, to 0.12 eV, which the shift makes 0.30 eV. It narrows r²SCAN's band gap by 0.59 eV, and the same change turns the 0.89 eV in HSE06 into 0.30 eV.", "Averaged over polarisations, absorption reaches 1 per μm (10⁴ cm⁻¹) at 0.46 eV, which is 0.16 eV above the band gap of 0.30 eV, and 10 per μm at 1.40 eV. At 589 nm (2.10 eV) it is 44 per μm.", "Some polarisation reaches 1 per μm at 0.43 eV, and at 0.74 eV all of them do, a spread of 0.31 eV. By axis, it is first reached at 0.43 eV across c and 0.74 eV along c.", "Up to 7 eV, the mean ε₂, smoothed by 0.1 eV, has a peak of 25 at 2.6 eV.", "With the ions held, the mean permittivity is 19.41 in the static limit, for a long-wave index of 4.41 and a birefringence of 0.389. At 589 nm the mean refractive index is 5.07 (5.05 across c and 5.15 along c), with a birefringence of 0.098. That photon's energy lies above the direct gap, so the index there is the real part of a complex one, and can change fast with the wavelength. The mean index doesn't rise from 656 nm to 486, where it is 5.23 and 4.40, so it has no Abbe number.", "Sunlight (AM1.5G) offers 69.0 mA/cm² above the band gap of 0.30 eV, of which a film 500 nm thick on a mirror, with no reflection at its front, absorbs 64.2. With only the radiative loss of a perfect absorber with that gap, the film's efficiency would be 4.5%.", "Without the coupling, by the same functional and shift, absorption would reach 1 per μm at 1.35 eV, which is 0.46 eV above its band gap of 0.89 eV; the spread between polarisations would be 0.18 eV; at 589 nm the absorption would be 15 per μm and the index 5.26; the film's efficiency would be 20.9%.", "Local fields would lower the index and the absorption most for light polarised perpendicular to its layers. The shift exceeds the unshifted direct gap with the coupling, so the strength of the absorption near the edge is uncertain. With the coupling the unshifted direct gap is under 0.15 eV. In this sum one k-point at so narrow a gap stands for its whole cell of the mesh, or is missed, so the absorption near the edge and the permittivity can be out several times over."], "on_the_method": {"known_error": "Our tests don't cover a spectrum that fails its checks."}}, "run_times": {"this_property": ["r²SCAN single point (12 atoms, 36 k-points): 11 s on 4 vCPUs (Intel Xeon Platinum 8488C).", "r²SCAN single point (12 atoms, 144 k-points): 9 s on 4 vCPUs (AMD EPYC 9R45).", "r²SCAN single point with band energies, 2 runs (12 atoms, 144 k-points): 13 s (bands at 18 k-points) and 42 s (bands at 71 k-points) on 4 vCPUs.", "HSE06 single point with band energies (12 atoms, 98 k-points, bands at 3 k-points): 1.8 min on 16 vCPUs (Intel Xeon).", "r²SCAN+SOC single point with band energies (12 atoms, 98 k-points, with a search for the band edges over many further k-points): 25 s on 16 vCPUs (Intel Xeon).", "r²SCAN+SOC ground state and band symmetries (12 atoms, 72 k-points): 2.9 min on 16 vCPUs (Intel Xeon).", "r²SCAN+SOC single point with independent-particle optics (12 atoms, 144 k-points, 3,888-point k-mesh for the optics, 312 bands): 22 min on 16 vCPUs (Intel Xeon).", "r²SCAN single point with independent-particle optics (12 atoms, 144 k-points, 3,888-point k-mesh for the optics, 156 bands): 2.6 min on 16 vCPUs (Intel Xeon).", "r²SCAN single point with independent-particle optics (12 atoms, 144 k-points, 156 bands, k·p interpolation between the k-points): 72 s on 4 vCPUs (Intel Xeon).", "Together these used 8.2 vCPU-hours."]}}